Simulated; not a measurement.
{"formula": "Li15Pd4", "space_group": "I-43d", "property": "orbital make-up of the electronic states", "method": {"name": "r²SCAN, with Löwdin's projections of the states", "program": "our DFT code", "known_error": "In our tests on 61 crystals, our DFT code and VASP agreed within 0.05 eV on a centre and 1 point on a share nine times in ten, but another choice of orbitals often changes a share by 10 to 60% of itself, and typically moves a centre by 0.1 eV, or by 0.3 for an early metal's d and 0.7 for a metal's p."}, "notes": ["Our DFT code projects the states on free atoms' orbitals, made orthogonal by Löwdin's method, and our own script averages over energy, so counts and shares are approximate.", "A shell's centre is the mean energy of the middle 80% of its filled states, over all its element's atoms, and its marks are the means around their 10% and 90% points. Its count includes its share of the bonds, so a formally empty shell has one too.", "Energies are from the Fermi level, and states are counted down to −12 eV. A shell may have gaps between its marks, so its centre is a mean and needn't be a level. Weight in a distant band can pull a mark far out, and the centre too.", "Densities of states are of both spins, and are converged to about 5%, except beside narrow peaks and in dips. Those at the Fermi level are averaged over about 0.1 eV, so beside a steep edge they take in its tail."], "caution": "Some of these results are doubtful; see the notes after them.", "structure": {"cell": {"a": 10.6}, "sites": [["Li", "12a", 0.375, 0, 0.25], ["Li", "48e", 0.0398, 0.38, 0.1545], ["Pd", "16c", 0.2049, 0.2049, 0.2049]], "relaxed_in": "r²SCAN", "starting_structure": "a calculated one from the Materials Project"}, "values": {"filled_shells": {"Pd 4d": {"electrons_per_atom": 9.7, "centre_eV": -2.6, "lower_mark_eV": -3.0, "upper_mark_eV": -2.3}}, "states_at_the_fermi_level_per_eV_per_atom": 0.28, "mean_states_per_eV_per_atom_in_ranges_from_the_fermi_level": {"−1.5 to 0 eV": 0.24, "−0.3 to 0 eV": 0.25, "0 to 0.3 eV": 0.29, "0 to 1.5 eV": 0.34}, "shares_at_the_fermi_level_percent": {"Pd 4d": 7, "the rest": 93}, "states_at_the_fermi_level_per_eV_per_atom_of_its_element": {"Pd 4d": 0.097}}, "ground_state": {"method": "r²SCAN", "program": "our DFT code", "energy_above_hull_meV_per_atom": 0, "magnetic_order": "none"}, "notes_on_the_results": {"notes": ["Within 1.5 eV of the Fermi level the density of states, per eV and atom and averaged over about 0.1 eV, is highest (0.46) at +0.95 eV. Within 1.5 eV of the Fermi level it is lowest (0.081) at the lower end of that range.", "The rest of the states lies in shells that aren't named, such as most elements' outer s, or in no orbital, as between the atoms. At the Fermi level it is so large that the named shells are a poor description. Most metals' empty p shells aren't projected on, so their neighbours' counts and shares take in part of that weight."]}, "run_times": {"this_property": ["Our DFT code, r²SCAN single point with density of states (38 atoms, 5×5×5 k-mesh, 9×9×9 k-mesh for the density of states): 62 s on 16 vCPUs (AMD EPYC)."]}}